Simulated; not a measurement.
{"formula": "Rb3CaNp2O9", "space_group": "P3m1", "property": "magnetic ground state among collinear orders", "method": {"name": "r²SCAN+U (U = 1 eV on Np)", "program": "dft", "known_error": "Our tests don't give its error for the magnetic order of a compound of Np or Pu, and it can choose the wrong order, or give one to a crystal that really has none."}, "notes": ["The moments are spins alone, and a site's is that within a sphere whose radius is about 0.4 of its atom's shortest bond.", "A label such as Np2 counts that element's sites, in the structure's order.", "The values with spin–orbit coupling rest on a further run, with no atom moved and the spins started along c. All the others leave it out. A small change in an actinide's spin doesn't show that the coupling matters little.", "The moments on neptunium are the spins alone, without the orbital moment, which opposes the spin and is usually as large or larger. The real moments on neptunium, and their order, may be quite different, or they may vanish.", "With spin–orbit coupling a gap in r²SCAN+U is usually too narrow, so it needn't be nearer the real one than the gap without.", "With a U, an order of the f orbitals can distort a crystal far more than it really does."], "caution": "Some of these results are doubtful; see the notes after them.", "structure": {"cell": {"a": 6.103, "c": 7.493}, "sites": [["Rb", "1a", 0, 0, 0], ["Rb", "1b", "1/3", "2/3", 0.3392], ["Rb", "1c", "2/3", "1/3", 0.6549], ["Ca", "1a", 0, 0, 0.4944], ["Np", "1b", "1/3", "2/3", 0.8351], ["Np", "1c", "2/3", "1/3", 0.1637], ["O", "3d", 0.1812, 0.8188, 0.6851], ["O", "3d", 0.4958, 0.5042, 0.9941], ["O", "3d", 0.8206, 0.1794, 0.3128]], "relaxed_in": "r²SCAN+U (U = 1 eV on Np)", "starting_structure": "a calculated one from the Alexandria database"}, "values": {"magnetic_order": "ferromagnetic", "kind_of_order_is_decided_in_this_method": false, "net_moment_μB_per_formula_unit": 1.0, "magnetisation_T": 0.048, "site_moments_μB": {"Np2": 1.02, "Np1": -0.04, "O3": -0.06}, "with_spin_orbit": {"sizes_of_spin_moments_μB": {"Np": {"from": 0.04, "to": 0.94}}, "net_spin_moment_μB_per_formula_unit": 0.94}, "without_it_on_the_same_k_points": {"sizes_of_spin_moments_μB": {"Np": {"from": 0.04, "to": 1.02}}, "net_spin_moment_μB_per_formula_unit": 1.0}, "list_of_orders": [{"order": "spins opposed in 2/3 of the Np2–Np2 pairs at 6.10 Å and all at 7.49 Å", "energy_meV_per_magnetic_atom": 0.0}, {"order": "parallel spins", "energy_meV_per_magnetic_atom": 0}, {"order": "spins opposed in none of the Np2–Np2 pairs at 6.10 Å and all at 7.49 Å", "energy_meV_per_magnetic_atom": 0.0}, {"order": "spins opposed in 2/3 of the Np2–Np2 pairs at 6.10 Å and none at 7.49 Å", "energy_meV_per_magnetic_atom": 0.2}]}, "ground_state": {"method": "r²SCAN+U", "program": "dft", "energy_above_hull_meV_per_atom": 58}, "notes_on_the_results": {"notes": ["By their coarse meshes of k-points, the list's energies can be several meV off.", "The lowest orders that were compared lie within 1 meV per magnetic atom of each other, so in this method the crystal would order only below about 10 K, if at all, unless other pairs of spins couple more strongly.", "The crystal's structure is within 0.1 Å of space group P-3m1.", "The crystal's relaxation began in space group P-3m1 with 15 atoms in the primitive cell, and didn't keep that symmetry.", "The magnetic order is undecided, since the lowest states are too close to rank with confidence. One of them has opposed spins and no net moment, and the values are for another.", "This is the lowest state found from five collinear starts. The list's distances and energies, per magnetic atom, are from rougher runs with fewer k-points, on the structure relaxed from parallel spins. With the full k-points, and relaxed only where that promised a gain, the best other state lies within 0.1 meV per magnetic atom of it. The list leaves out the state without moments, which lies at +927. The atoms that count as magnetic here are half of the Np.", "The electrons with a U may settle in several states, and this is the lowest that a search found in this cell. The orbitals with a U have less symmetry than the starting structure, and the atoms were free to follow. A run that starts from free atoms' orbitals, with high parallel spins, ends instead in a metal. That lies 17 meV per atom above the lowest state that a search of the orbitals finds, with both on a starting guess that a learned potential had relaxed and DFT hadn't."]}}